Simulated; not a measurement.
{"formula": "Y12MgFe6", "space_group": "Im-3", "property": "plasma frequency and Fermi velocity", "method": {"name": "r²SCAN", "program": "The DFT code and BoltzTraP2 26.3.1", "known_error": "In our tests on 28 metals, its plasma frequencies missed the measured ones by 13% in the median and were mostly too high, most of all in the magnets Fe and FeSn, at 1.7 and 2.6 times the measured."}, "notes": ["BoltzTraP2 interpolated the bands from 176 irreducible k-points. The sums over the Fermi surface are at 300 K, without spin–orbit coupling. The plasma frequency is Drude's, unscreened. All electrons are taken to have one mean free path λ, which isn't calculated. Correlations that make electrons heavier are left out.", "These are the figures of the magnetic order that is given, and can change much with that order.", "The remaining notes are on the crystal's structure and ground state.", "r²SCAN puts the magnetic metals Cr, Fe and Co too low in energy beside many of their compounds, so one that has been made can seem unstable, most of all where that element is among its competing phases.", "r²SCAN can give a metal moments that are too large, or that the real one lacks, and can choose the wrong order."], "structure": {"cell": {"a": 9.891}, "sites": [["Y", "24g", 0, 0.1936, 0.2983], ["Mg", "2a", 0, 0, 0], ["Fe", "12e", 0.1107, 0, 0.5]], "relaxed_in": "r²SCAN", "starting_structure": "a calculated one from the Alexandria database"}, "values": {"plasma_frequency_eV": 1.75, "rms_fermi_velocity_1e5_m_per_s": 1.77, "resistivity_times_mean_free_path_1e-16_ohm_m2": 30.0, "spin_polarisation_of_current_percent": 3}, "ground_state": {"method": "r²SCAN", "program": "dft", "energy_above_hull_meV_per_atom": 94, "magnetic_order": "ferromagnetic"}, "notes_on_the_results": {"notes": ["The mean plasma frequency is 1.25 eV for the majority spin and 1.22 eV for the minority spin, which add in squares. In these sums the two spins have 0.52 and 0.42 states per eV and atom, with root-mean-square velocities of 1.71 and 1.85 × 10⁵ m/s. With one relaxation time, the current's spin polarisation is 3%, in favour of the majority spin."]}, "run_times": {"this_property": ["r²SCAN single point with band energies, 7 runs (19 atoms, 6×6×6 k-mesh, spin-polarised): from 19 s (bands at 18 k-points) to 3.1 min (bands at 320 k-points) on 16 vCPUs, summing to 10 min.", "BoltzTraP2, band interpolation and Boltzmann transport, 4 runs (19 atoms, 26 bands): from 4 s (76 irreducible k-points) to 6 s (35 irreducible k-points) on 4 vCPUs (Intel Xeon), summing to 21 s.", "Together these used 2.7 vCPU-hours."]}}